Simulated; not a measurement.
{"formula": "CaO2", "space_group": "C2/c", "property": "Seebeck coefficient against doping and temperature", "of": {"carriers": "electrons"}, "method": {"name": "Boltzmann equation at a constant relaxation time, on r²SCAN's bands with spin–orbit coupling", "program": "The DFT code and BoltzTraP2 26.3.1", "known_error": "In our only tests with gaps over 1 eV in r²SCAN, on three oxides and TiCoSb, whose gaps reach 2.2 eV, it fell short of all 14 measured coefficients, typically by a third."}, "notes": ["BoltzTraP2 interpolated the bands from 713 k-points that symmetry leaves distinct, and misses further points near the edges by about 1 meV.", "Each mass is that of one parabolic band with as many electrons and the same conductivity or Seebeck coefficient.", "While one sign of carrier conducts, the coefficient depends on how the relaxation time changes with energy, and not on its length. The second set of values has scattering in proportion to the density of states, which in doped crystals missed measurements by more, nearly always falling short, and sometimes had the wrong sign.", "Doping only moves the Fermi level in the static crystal's bands, which is crude at 10²¹ per cm³. Phonon drag and polarons are left out, and whether the crystal can be so doped or so heated isn't calculated.", "The remaining notes are on the crystal's structure and ground state.", "The gap in r²SCAN is typically 20 to 30% too narrow, by our tests."], "caution": "Some of these results are doubtful; see the notes after them.", "structure": {"cell": {"a": 7.085, "b": 3.557, "c": 6.691, "beta": 118.87}, "sites": [["Ca", "4e", 0, 0.1578, 0.25], ["O", "8f", 0.1662, 0.3433, 0.0197]], "relaxed_in": "r²SCAN", "starting_structure": "a calculated one from the Open Quantum Materials Database"}, "values": {"net_doping_per_cm3": [1e+18, 1e+19, 1e+20, 1e+21], "seebeck_coefficient_microvolt_per_K": {"300 K": [-775, -577, -379, -186], "600 K": [-830, -631, -433, -233], "900 K": [-853, -654, -456, -256]}, "seebeck_coefficient_with_scattering_by_density_of_states_microvolt_per_K": {"300 K": [-753, -555, -359, -184], "600 K": [-851, -653, -455, -261], "900 K": [-884, -686, -488, -289]}, "seebeck_coefficient_by_axis_microvolt_per_K": {"best conducting": {"300 K": [-779, -580, -382, -189], "600 K": [-832, -634, -435, -236], "900 K": [-855, -656, -458, -257]}, "second": {"300 K": [-770, -572, -374, -180], "600 K": [-825, -626, -428, -229], "900 K": [-849, -650, -452, -252]}, "third": {"300 K": [-720, -522, -323, -124], "600 K": [-762, -564, -365, -163], "900 K": [-784, -585, -386, -184]}}, "conductivity_over_relaxation_time_1e18_per_ohm_m_s": {"300 K": [0.029, 0.29, 2.9, 29], "600 K": [0.028, 0.28, 2.8, 28], "900 K": [0.028, 0.28, 2.8, 27]}, "conductivity_over_relaxation_time_by_axis_1e18_per_ohm_m_s": {"best conducting": {"300 K": [0.067, 0.67, 6.7, 67], "600 K": [0.066, 0.66, 6.6, 66], "900 K": [0.065, 0.65, 6.5, 65]}, "second": {"300 K": [0.019, 0.19, 1.9, 19], "600 K": [0.018, 0.18, 1.8, 17], "900 K": [0.017, 0.17, 1.7, 17]}, "third": {"300 K": [0.002, 0.02, 0.2, 1.6], "600 K": [0.0012, 0.012, 0.12, 1.0], "900 K": [0.00084, 0.0084, 0.083, 0.74]}}, "fermi_level_above_the_conduction_band_bottom_eV": {"300 K": [-0.17, -0.11, -0.05, 0.02], "600 K": [-0.39, -0.27, -0.15, -0.02], "900 K": [-0.62, -0.44, -0.26, -0.07]}, "conductivity_mass_in_electron_masses": {"300 K": [0.96, 0.96, 0.96, 0.97], "600 K": [0.99, 0.99, 0.99, 1.0], "900 K": [1.0, 1.0, 1.0, 1.0]}, "seebeck_mass_in_electron_masses": {"300 K": [8.9, 8.9, 8.8, 8.5], "600 K": [6.8, 6.8, 6.7, 6.4], "900 K": [5.4, 5.4, 5.4, 5.1]}, "highest_power_factor_over_relaxation_time_1e10_W_per_m_K2_s": {"300 K": 100, "600 K": 150, "900 K": 180}, "doping_at_that_power_factor_per_cm3": {"300 K": 1e+21, "600 K": 1e+21, "900 K": 1e+21}, "seebeck_coefficient_at_that_power_factor_microvolt_per_K": {"300 K": -186, "600 K": -233, "900 K": -256}, "gap_of_these_bands_eV": 3.7}, "ground_state": {"method": "r²SCAN", "program": "dft", "energy_above_hull_meV_per_atom": 0, "magnetic_order": "none"}, "notes_on_the_results": {"notes": ["The bands have a gap of 3.70 eV, against a gap of 3.71 eV without spin–orbit coupling.", "Within 0.3 eV of their bottom, the conduction bands have minima at the zone-boundary point k = (0.5, 0.5, −0.5) (2 valleys) and at the zone-boundary point k = (1, 0, 0) (one valley, 0.09 eV higher). Here k is in the reciprocal axes of the conventional cell. Valleys with a barrier of under 15 meV between them count as one.", "The values without an axis are for grains of all orientations side by side. In so low a symmetry the axes are the conductivity's principal ones, which are found anew at each doping and temperature. It can conduct under 5% as well along the third as it does at best, so the coefficient there is of little use.", "The highest power factor is sought among the dopings of 10¹⁷ to 10²¹ per cm³ that give the coefficient the carriers' own sign, and leave the Fermi level within 0.5 eV of the gap. At 300, 600 and 900 K it is still rising at one of those limits."]}, "run_times": {"this_property": ["r²SCAN+SOC single point with band energies, 3 runs (6 atoms, 144 k-points): from 9 s (bands at 182 k-points) to 14 s (bands at 269 k-points) on 16 vCPUs (AMD EPYC), summing to 36 s.", "BoltzTraP2, band interpolation and Boltzmann transport (6 atoms, 6 bands, 713 irreducible k-points): 23 s on 4 vCPUs (AMD EPYC).", "BoltzTraP2, band interpolation and search for valleys (6 atoms, 6 bands, 713 irreducible k-points): 18 s on 4 vCPUs (AMD EPYC).", "Together these used 12 vCPU-minutes."]}}